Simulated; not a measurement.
{"formula": "TbFeO3", "space_group": "Pnma", "property": "the electronic and static permittivities, Born charges and optical vibrations at Γ", "method": {"name": "the dielectric response, starting from the crystal as relaxed in revPBE+D3", "program": "our DFT code", "run_in": "revPBE+D3", "as_run": ["Our DFT code calculated the response to a field and the vibrations at Γ by perturbation theory in revPBE+D3, for the relaxed crystal, in its magnetic order."], "by_quantity": ["birefringence: revPBE+D3, of the electrons alone, at long wavelengths; in size", "refractive index: revPBE+D3, of the electrons alone, at long wavelengths"], "in_general": "Perturbation theory gives the electronic permittivity and, except in most magnets, the Born charges. Where it can't take the ground state's functional, another stands in. Harmonic vibrations give the ions' part. Against measurements, r²SCAN's electronic permittivity was typically 5% off (HSE06's 2%), at worst 31% high or 66% low, and the top frequency 3%. Across 120 crystals, r²SCAN's static permittivity was typically 4% off below 20, and 21% above. Our DFT code gives the electrons' response and force constants. A repeat uses VASP. Our own scripts take slopes where runs give only forces or Berry phases, impose symmetry and sum rules, find the modes, and apply Gonze and Lee's formulas.", "caveats": ["In our tests r²SCAN's ε∞ was 7% above measurement in GaAs, but 29% in Cu₂O, whose band edge has d states.", "Our PAW files hold the 4f electrons of Tb in the core, as those of a trivalent ion, so its 4f moments and levels are left out unless a method treats that shell by name."]}, "notes": ["Our DFT code calculated the response to a field and the vibrations at Γ by perturbation theory in revPBE+D3, for the relaxed crystal, in its magnetic order."], "caution": "Some of these results are doubtful; see the notes after them.", "structure": {"cell": {"a": 5.649, "b": 7.618, "c": 5.282}, "sites": [["Tb", "4c", 0.0719, 0.25, 0.4798], ["Fe", "4a", 0, 0, 0], ["O", "4c", 0.4631, 0.25, 0.6103], ["O", "8d", 0.1947, 0.5563, 0.6926]], "relaxed_in": "revPBE+D3", "starting_structure": "a measured one from the Crystallography Open Database"}, "values": {"electronic_permittivity": 10.98, "static_permittivity": 46.1, "refractive_index": 3.313, "birefringence": 0.192, "lowest_optical_vibration_at_Γ_in_cm⁻¹": 73, "highest_vibration_at_Γ_without_the_longitudinal_shift_in_cm⁻¹": 565, "highest_vibration_at_Γ_with_the_longitudinal_shift_in_cm⁻¹": 565}, "notes_on_the_results": {"notes": ["Electronic permittivity ε∞, with the ions held: 11.52 along a, 11.17 along b and 10.25 along c, with a mean of 10.98. Well below the gap and above the vibrations, the mean gives a refractive index of 3.313, and the birefringence is 0.192. In revPBE+D3, whose gaps are usually too narrow, the least direct gap is only 0.64 eV, so the index and the figures that follow from it may be too large. In our tests r²SCAN's ε∞ was 7% above measurement in GaAs, but 29% in Cu₂O, whose band edge has d states.", "Born charges in e, as means over directions: Tb +3.93 (principal values +3.68, +3.76 and +4.34), Fe +4.97, O1 −2.98 (principal values −3.88, −2.94 and −2.11), O2 −2.96 (principal values −3.97, −2.55 and −2.36).", "Static permittivity, with the ions free and the cell held: 48.6 along a, 46.2 along b and 43.4 along c, with a mean of 46.1. Of the 35.1 that the ions add to the mean, 7.16 comes from the vibration at 201 cm⁻¹ (kinetic energy 53% Fe and 43% O), 5.86 from that at 215 cm⁻¹ (66% O, 21% Fe and 13% Tb) and 5.32 from that at 154 cm⁻¹ (63% O, 20% Fe and 18% Tb). The lowest vibration that adds 0.1 or more is at 95 cm⁻¹ (74% Tb and 23% Fe), and adds 0.27. The polar vibrations' mean frequency, weighted by what each adds and taken over inverse squares, is 203 cm⁻¹.", "Optical vibrations at Γ, without the longitudinal shift, run from 73 to 565 cm⁻¹, and number 57. The lowest one's kinetic energy is 79% Tb, 11% O and 10% Fe, and the highest one's 100% O. With the field that a long polar wave brings, the polar vibrations reach 560 cm⁻¹ at most, so the highest frequency is still the 565 of one that isn't polar."], "on_the_method": {"caveats": ["In revPBE+D3, whose gaps are usually too narrow, the least direct gap is only 0.64 eV, so the index and the figures that follow from it may be too large."]}}, "run_times": {"this_calculation": ["Our DFT code, revPBE+D3 DFPT Γ-point phonons, permittivity and Born charges with their ground state (20 atoms, 180 k-points, 960-point k-mesh for the field's response in a reduced basis, spin-polarised): 24 min on 32 vCPUs (Intel Xeon)."]}}